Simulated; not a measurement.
{"formula": "Y3ScO6", "space_group": "Ia-3", "property": "barrier to an ion's migration", "of": {"ion": "O", "charge": -2, "mechanism": "vacancy", "path": "the easiest"}, "method": {"name": "r²SCAN in a supercell, on paths from nudged elastic bands in the learned potential PET-MAD", "program": "The DFT code, with UPET 0.3.1 and ASE 3.30 for the paths", "known_error": "For doubly charged ions in crystals without moments we have compared only four barriers with measurements, which plain r²SCAN missed by 0.1 to 0.3 eV, three of them too low."}, "notes": ["The barrier is the least energy, above the lowest form of one isolated vacancy, at which the hops that were found join into an endless path. The energy to make the vacancy, its binding to other defects, and zero-point motion are left out.", "The supercell has 80 atoms and repeats every 10.4 Å, with the crystal's lattice held. The vacancy is made by removing O²⁻, against a uniform background charge, so no polaron goes with it.", "The potential's own values come from structures that the learned potential PET-MAD relaxed and DFT didn't. The potential was trained on r²SCAN, and has no notion of charge.", "Fixed settings of the search for hops, unless a run says otherwise: BFGS relaxes the defect's forms to 0.015 eV/Å or for 150 steps, whichever comes first. A band starts with 5 to 9 images between its ends, and has springs of 1 eV/Å² and the improved tangent. FIRE moves it to 0.3 eV/Å or for 25 steps, and then, with its top image climbing and looser limits for the others, to 0.04 eV/Å or for 80 steps. A band that passes a resting place is split there. A top image that hasn't settled is then moved on its own, by BFGS. A hop is given up if its ends relax to other places, if over 0.12 eV/Å is left on its top image, or if an atom jumps over 2.2 Å between images. In a larger cell BFGS relaxes each form and saddle to 0.01 eV/Å or for 110 steps, with a saddle kept from moving along its band. Any band still running 120 minutes into the search is stopped, and so is any relaxation at 180 minutes.", "Fixed settings of DFT's correction of a hop: it takes up to 10 quasi-Newton steps, which start from the potential's force constants and move no atom over 0.2 Å. They end once the next is predicted to change the energy by under 0.02 eV, or 0.06 after the last that is allowed, and that change is added. A saddle whose first forces reach 0.15 eV/Å (rms) is also tested by a step off it, if any step is left.", "The remaining notes are on the crystal's structure and ground state.", "The gap in r²SCAN is typically 20 to 30% too narrow, by our tests."], "caution": "Some of these results are doubtful; see the notes after them.", "structure": {"cell": {"a": 10.421}, "sites": [["Y", "24d", 0.2856, 0, 0.25], ["Sc", "8a", 0, 0, 0], ["O", "48e", 0.0921, 0.1357, 0.6277]], "relaxed_in": "r²SCAN", "starting_structure": "an ordered model of a disordered alloy, made by putting other elements into a structure from the Materials Project or the Crystallography Open Database and relaxing it with the learned potential PET-OMat"}, "values": {"barrier_eV": 1.02, "path_crosses_the_crystal": "in all three directions", "hops_calculated_in_DFT": [{"between": "two O sites", "length_Å": 2.81, "saddle_above_the_lowest_form_eV": 1.02}, {"between": "two O sites", "length_Å": 3.06, "saddle_above_the_lowest_form_eV": 1.04}], "neighbours_of_the_moving_ion": {"at_the_limiting_saddle": "1 Sc at 1.97 Å and 1 Y at 2.12 Å", "nearest_other_atom_there": "O at 2.75 Å", "nearest_Sc_there_had_they_not_moved": "1.68 Å", "nearest_Sc_when_it_is_on_its_lattice_site": "1 at 2.17 Å"}, "by_the_learned_potential_alone": {"barrier_without_size_correction_eV": 1.14, "energies_along_the_limiting_hop_without_size_correction_eV": [0.0, 0.38, 0.95, 1.14, 0.8, 0.28, 0.02], "limiting_hop_bows_by_Å": 0.1}}, "ground_state": {"method": "r²SCAN", "program": "dft", "energy_above_hull_meV_per_atom": 29, "magnetic_order": "none"}, "notes_on_the_results": {"notes": ["The path also needs 1 other kind of hop, with a lower saddle, which this calculation left to the potential.", "The barrier isn't corrected for the strain between the defect and its periodic copies, which is often worth 0.1 eV. The potential's correction, from a cell of 320 atoms (18.1 Å), wasn't applied, since its energies, on structures that it relaxed and DFT didn't, shift there against each other by up to 0.14 eV, which for an anion's vacancy may come from a change of its charge in the potential, and not from strain. By a sum over point charges, the charge's interaction with its copies makes the barrier too high by about 0.5 eV divided by the static permittivity, which wasn't calculated.", "On the potential's vacancy and saddle, r²SCAN found forces of 0.09 eV/Å (rms). Relaxing them in r²SCAN moved atoms by up to 0.05 Å. That took 1 step for the vacancy and 1 step for the saddle.", "In the supercell the potential has 1.15 eV for the saddle that limits its own easiest path, and on the same structures, with no atom moved, a second potential, PET-OMat, has 1.17 eV.", "The search follows a limited number of forms and hops, and can miss a lower path. Of 8 candidate hops, 6 were followed to a saddle.", "The remaining notes are on the crystal's structure and ground state.", "The crystal lies 29 meV per atom above another structure of this formula, one built by analogy with a form of Ho₃ScO₆, in space group R-3."]}, "run_times": {"this_property": ["The learned potential PET-MAD, relaxations and nudged elastic bands for a vacancy's hops (79 atoms, at least 6 paths, minima and saddles relaxed again with 319 atoms): 5.1 min on 16 vCPUs (AMD EPYC).", "The learned potential PET-MAD, finite-difference Hessian to precondition DFT's steps, 3 runs (79 atoms): 94 s to 2.1 min each on 4 vCPUs (AMD EPYC), summing to 5.5 min.", "r²SCAN single point, 6 runs (79 atoms, 1 k-point, charged cell): 23 to 28 s each on 4 vCPUs (AMD EPYC), summing to 2.5 min.", "Together these used 1.9 vCPU-hours."]}}